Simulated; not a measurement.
{"formula": "SrAgF4", "space_group": "I4_1/a", "property": "band gap", "method": {"name": "HSE06, without phonons or spin–orbit coupling", "program": "dft", "known_error": "We have no test on such magnets, and in our tests on 44 magnetic insulators of 3d metals HSE06 missed the measured gap by 0.7 eV on average."}, "notes": ["Coordinates of k are in the reciprocal axes of the conventional cell.", "The remaining notes are on the crystal's structure and ground state.", "r²SCAN can choose the wrong magnetic order, or give one to a crystal that really has none."], "caution": "The crystal's structure or ground state is in some doubt; see the notes after the results.", "values": {"band_gap_eV": 3.0, "gap_type": "indirect", "valence_top_at": "zone-boundary point k = (0.5, 0, 0.5)", "conduction_bottom_at": "zone-boundary point k = (0, 0, 1)", "least_direct_gap_eV": 3.13, "least_direct_gap_at": "zone-boundary point k = (0.5, 0.5, 0.5)", "sizes_of_the_largest_moments_within_atomic_spheres_μB": {"Ag": 0.61}}, "structure": {"origin_choice": 2, "cell": {"a": 5.982, "c": 10.001}, "sites": [["Ag", "4a", 0, 0.25, 0.125], ["Sr", "4b", 0, 0.25, 0.625], ["F", "16f", 0.1348, 0.0679, 0.8403]], "relaxed_in": "r²SCAN", "starting_structure": "a calculated one from the Alexandria database"}, "ground_state": {"method": "r²SCAN", "program": "dft", "energy_above_hull_meV_per_atom": 85, "band_gap_eV": 1.26, "magnetic_order": "antiferromagnetic"}, "notes_on_the_results": {"notes": ["The remaining notes are on the crystal's structure and ground state.", "The crystal lies 85 meV per atom above another structure of this formula, one built by analogy with a form of SrCuF₄, in space group I4/mcm."]}, "run_times": {"this_property": ["HSE06 single point with band energies (12 atoms, 4×4×4 k-mesh, bands at 1 k-point, spin-polarised): 26 s on 16 vCPUs (AMD EPYC)."]}}